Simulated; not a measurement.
{"material": "amorphous Nb₀.₇Al₀.₃O₂.₂ on 4H-SiC", "family": "amorphous insulators on GaN and silicon carbide", "design": {"channel": "4H-SiC", "host": "Nb", "guest": "Al", "share": 0.3, "nitrogen": 0}, "what": "one cell of amorphous Nb₀.₇Al₀.₃O₂.₂", "formula": "Al9Nb21O66", "method": "Quenched from the melt with the learned potential PET-MAD, which also gave the vibrations, and relaxed with its cell in r²SCAN (our DFT code). The gap with vibrations is from one snapshot, so its difference from the gap at rest is noisy. A gap is at Γ. It passes over one filled level for every 20 anions, and up to as many empty ones that are spread over fewer than ten atoms. The number of empty levels that are passed over is 0 in r²SCAN, 0 in HSE06, and in dielectric-dependent PBE0 0 at rest and 1 in the snapshot. So those four gaps may not all end on the same level. With no empty level passed over in each, and the same filled ones, the gaps would be 3.20, 4.23, 5.25 and 5.32 eV. Our DFT code is version 0.2.0, and VASP is version 6.6.1, in our patched build r10. PET-MAD gives forces in two ways, as the gradient of its energy and by a quicker direct prediction, which needn't agree with it. This cell was quenched with the gradient, and the glasses in the method's own check against measurements with the direct forces. The optical permittivity is from r²SCAN in VASP.", "check_against_measurements": {"summary": "Barriers for holes were compared with 18 photoemission values from three groups, mostly of simple oxides on GaN. A change of insulator within one group's values was 0.63 eV off, against 1.03 eV for predicting no change, but among the metal oxides alone it was hardly better than predicting no change. Barriers for electrons failed the same check (1.6 eV off, no better than no change), and oxynitrides, the interface's own dipole and the other properties are unchecked.", "properties": {"barrier for holes": {"bar": "missed, with an error in a change of 0.63 eV, where 0.5 was allowed and predicting no change gives 1.03", "least_change_taken_as_resolved": "0.65 eV"}}, "failed": {"barrier for electrons": "an error in a change of 1.63 eV, against a bar of 0.50 and 1.60 for predicting no change"}}, "known_limit": "Against 12 measured cases on GaN and SiC, ten of this method's conduction edges were within about 0.8 eV, as often high as low. MgO's was about 3 eV too low, and that of an oxide of Al and Ti 1.5 eV too high. So a change in the barrier for electrons between insulators was no better than predicting none.", "caveats": ["By our own rule, a cell is partly crystallised if its cations' strongest Bragg peak is over half a perfect crystal's. Glassy ones have 0.15 to 0.4 of it, and some lie between.", "The hybrid's gaps of these glasses can miss those of real films by about 2 eV either way. Silica's is 9.9 eV against a measured 8.9 (Afanas'ev and Stesmans, 2000), and MgO's barriers on GaN are 2.3 eV for holes and 0.1 for electrons, against a measured 1.2 and 2.8 (Supardan and colleagues, 2019)."], "quench_ps": 13.8, "partly_crystallised": false, "density_g_cm3": 3.539, "optical_permittivity_zz": 3.587, "gap_ev": {"r2scan": 3.199, "hse06": 4.225, "dielectric_dependent_pbe0": 5.252, "dielectric_dependent_pbe0_with_vibrations": null}, "cations": {"Al": {"anions_around": 4.444, "median_bond_angstrom": 1.78}, "Nb": {"anions_around": 5.0, "median_bond_angstrom": 1.896}}, "largest_force_left_ev_angstrom": 0.031, "structure_from_learned_potential": {"lattice_angstrom": [[11.472, 0.0, 0.0], [0.0, 11.472, 0.0], [0.0, 0.0, 11.472]], "sites_fractional": [["Nb", 0.2582, 0.5014, 0.4122], ["Al", 0.9971, 0.9171, 0.8861], ["O", 0.7342, 0.8331, 0.4462], ["Al", 0.2393, 0.5803, 0.6897], ["O", 0.3923, 0.4549, 0.9974], ["O", 0.6262, 0.2573, 0.5282], ["O", 0.244, 0.2266, 0.7167], ["Nb", 0.9454, 0.6677, 0.7118], ["O", 0.7704, 0.3003, 0.3366], ["O", 0.1042, 0.6462, 0.7111], ["O", 0.4005, 0.1258, 0.4409], ["O", 0.8155, 0.4261, 0.1288], ["Nb", 0.8084, 0.1995, 0.4648], ["O", 0.9465, 0.4844, 0.6969], ["O", 0.7741, 0.1946, 0.1144], ["O", 0.8385, 0.7682, 0.0459], ["O", 0.3434, 0.2756, 0.1216], ["O", 0.8605, 0.2944, 0.5821], ["O", 0.0182, 0.3054, 0.1623], ["O", 0.5893, 0.1298, 0.7485], ["Al", 0.6586, 0.9334, 0.5437], ["O", 0.5203, 0.8586, 0.5957], ["Nb", 0.8025, 0.0449, 0.0751], ["O", 0.3204, 0.9266, 0.0389], ["Nb", 0.3535, 0.757, 0.273], ["O", 0.1119, 0.0571, 0.5631], ["Nb", 0.9603, 0.422, 0.057], ["O", 0.4076, 0.0666, 0.2191], ["O", 0.9059, 0.6878, 0.5535], ["O", 0.1486, 0.4055, 0.0202], ["Al", 0.1937, 0.9448, 0.4752], ["Nb", 0.3864, 0.8387, 0.6831], ["Nb", 0.0084, 0.7039, 0.4186], ["Nb", 0.6879, 0.3314, 0.1989], ["O", 0.0924, 0.5684, 0.4254], ["O", 0.44, 0.3228, 0.6012], ["O", 0.3238, 0.645, 0.4024], ["Nb", 0.4784, 0.262, 0.4312], ["O", 0.8922, 0.008, 0.9427], ["O", 0.1051, 0.0076, 0.8239], ["O", 0.4601, 0.9311, 0.81], ["Nb", 0.1218, 0.1205, 0.708], ["Nb", 0.3245, 0.083, 0.0875], ["Nb", 0.8864, 0.3487, 0.7428], ["O", 0.595, 0.3079, 0.0467], ["O", 0.7067, 0.9358, 0.6968], ["O", 0.106, 0.813, 0.4712], ["Nb", 0.2283, 0.7969, 0.984], ["O", 0.3197, 0.8961, 0.3881], ["O", 0.7148, 0.3529, 0.7517], ["O", 0.2305, 0.7708, 0.1771], ["O", 0.3794, 0.3924, 0.3921], ["O", 0.7544, 0.0619, 0.5189], ["Nb", 0.4532, 0.3078, 0.9818], ["Nb", 0.1932, 0.3248, 0.1761], ["O", 0.9962, 0.221, 0.7416], ["O", 0.1703, 0.1318, 0.1198], ["O", 0.9133, 0.3689, 0.9097], ["O", 0.4393, 0.6473, 0.1909], ["O", 0.665, 0.0279, 0.969], ["O", 0.2414, 0.6382, 0.982], ["Al", 0.4359, 0.9934, 0.3541], ["O", 0.2118, 0.4686, 0.2532], ["Nb", 0.6164, 0.9659, 0.8247], ["Nb", 0.0537, 0.1152, 0.2674], ["O", 0.9503, 0.0395, 0.1676], ["O", 0.6437, 0.8045, 0.8844], ["O", 0.7361, 0.95, 0.198], ["O", 0.1685, 0.2439, 0.314], ["O", 0.9459, 0.1544, 0.3879], ["O", 0.3516, 0.6787, 0.6687], ["O", 0.4584, 0.3292, 0.8084], ["O", 0.1289, 0.0009, 0.34], ["O", 0.0598, 0.8238, 0.0039], ["O", 0.4035, 0.147, 0.9569], ["Nb", 0.6591, 0.8555, 0.3053], ["Al", 0.5832, 0.6025, 0.1706], ["Al", 0.3242, 0.3563, 0.7009], ["O", 0.6079, 0.4658, 0.2295], ["O", 0.2779, 0.9254, 0.6087], ["O", 0.9485, 0.8123, 0.7839], ["O", 0.6385, 0.599, 0.0262], ["O", 0.2638, 0.4701, 0.7961], ["O", 0.4887, 0.8597, 0.2586], ["O", 0.5588, 0.2481, 0.2934], ["Nb", 0.5812, 0.2754, 0.6949], ["Al", 0.9739, 0.7288, 0.1071], ["O", 0.5777, 0.9779, 0.4107], ["Al", 0.2536, 0.4927, 0.949], ["O", 0.2529, 0.4656, 0.5811], ["Nb", 0.7378, 0.6933, 0.9447], ["O", 0.6668, 0.7064, 0.2455], ["O", 0.8204, 0.6196, 0.8231], ["O", 0.991, 0.5821, 0.064], ["O", 0.9722, 0.7348, 0.2617], ["O", 0.2641, 0.8201, 0.8348]]}, "structure_after_r2scan": {"lattice_angstrom": [[11.715, -0.062, 0.197], [-0.062, 11.604, -0.031], [0.197, -0.031, 11.221]], "sites_fractional": [["Nb", 0.2679, 0.5024, 0.4136], ["Al", 0.0002, 0.9155, 0.8834], ["O", 0.7221, 0.8309, 0.4452], ["Al", 0.2411, 0.5779, 0.6953], ["O", 0.3942, 0.4577, 0.0041], ["O", 0.6243, 0.2549, 0.527], ["O", 0.2463, 0.23, 0.7233], ["Nb", 0.9502, 0.6635, 0.7117], ["O", 0.7708, 0.296, 0.3318], ["O", 0.1033, 0.6308, 0.7184], ["O", 0.4028, 0.1271, 0.4408], ["O", 0.8198, 0.4279, 0.1276], ["Nb", 0.8023, 0.194, 0.4603], ["O", 0.9363, 0.4815, 0.686], ["O", 0.773, 0.1974, 0.1053], ["O", 0.8362, 0.7585, 0.0495], ["O", 0.3404, 0.276, 0.1265], ["O", 0.8533, 0.284, 0.5816], ["O", 0.0161, 0.31, 0.1644], ["O", 0.5822, 0.1273, 0.7486], ["Al", 0.6493, 0.9332, 0.5432], ["O", 0.5133, 0.862, 0.5977], ["Nb", 0.8015, 0.0468, 0.0717], ["O", 0.303, 0.9352, 0.0409], ["Nb", 0.3584, 0.7569, 0.2729], ["O", 0.1235, 0.0635, 0.5596], ["Nb", 0.9649, 0.4226, 0.0555], ["O", 0.4091, 0.0677, 0.2148], ["O", 0.9143, 0.6876, 0.5511], ["O", 0.1528, 0.4077, 0.0233], ["Al", 0.1957, 0.9469, 0.4733], ["Nb", 0.3798, 0.8412, 0.6877], ["Nb", 0.0208, 0.703, 0.417], ["Nb", 0.6915, 0.3339, 0.1949], ["O", 0.107, 0.5728, 0.4263], ["O", 0.4447, 0.3264, 0.6028], ["O", 0.3336, 0.646, 0.4062], ["Nb", 0.4792, 0.2628, 0.431], ["O", 0.8896, 0.999, 0.9384], ["O", 0.1014, 0.0144, 0.8227], ["O", 0.4567, 0.9245, 0.8206], ["Nb", 0.1239, 0.1281, 0.7076], ["Nb", 0.3226, 0.0877, 0.0876], ["Nb", 0.8839, 0.3464, 0.7394], ["O", 0.5945, 0.3125, 0.0469], ["O", 0.7002, 0.9353, 0.6962], ["O", 0.1109, 0.8155, 0.4714], ["Nb", 0.2212, 0.798, 0.9902], ["O", 0.3204, 0.8996, 0.384], ["O", 0.7146, 0.3436, 0.7575], ["O", 0.2369, 0.7676, 0.1796], ["O", 0.3832, 0.3913, 0.3896], ["O", 0.7437, 0.0592, 0.5141], ["Nb", 0.4529, 0.3115, 0.9905], ["Nb", 0.1875, 0.3236, 0.1794], ["O", 0.9992, 0.2263, 0.7322], ["O", 0.1688, 0.1392, 0.1193], ["O", 0.9206, 0.3683, 0.9067], ["O", 0.4406, 0.645, 0.1888], ["O", 0.6657, 0.0305, 0.9685], ["O", 0.2403, 0.6415, 0.9794], ["Al", 0.4366, 0.9952, 0.35], ["O", 0.218, 0.465, 0.2552], ["Nb", 0.6101, 0.965, 0.8279], ["Nb", 0.0519, 0.1109, 0.2662], ["O", 0.9482, 0.0464, 0.1618], ["O", 0.6469, 0.8082, 0.8911], ["O", 0.7384, 0.9501, 0.1956], ["O", 0.1537, 0.246, 0.3203], ["O", 0.9406, 0.1456, 0.3889], ["O", 0.3461, 0.6827, 0.6742], ["O", 0.4592, 0.3292, 0.8131], ["O", 0.1286, 0.9984, 0.3344], ["O", 0.0559, 0.8235, 0.0057], ["O", 0.4084, 0.1497, 0.9582], ["Nb", 0.6546, 0.8546, 0.302], ["Al", 0.5815, 0.5988, 0.1709], ["Al", 0.3305, 0.356, 0.7074], ["O", 0.613, 0.4667, 0.233], ["O", 0.2774, 0.9254, 0.6096], ["O", 0.959, 0.8087, 0.7804], ["O", 0.6363, 0.5948, 0.0221], ["O", 0.2727, 0.4707, 0.8012], ["O", 0.4894, 0.8598, 0.2509], ["O", 0.5632, 0.2485, 0.2907], ["Nb", 0.5818, 0.2727, 0.6976], ["Al", 0.9695, 0.724, 0.1047], ["O", 0.5729, 0.976, 0.4069], ["Al", 0.26, 0.4967, 0.9568], ["O", 0.2576, 0.4657, 0.583], ["Nb", 0.7355, 0.6938, 0.945], ["O", 0.6602, 0.7067, 0.2413], ["O", 0.8204, 0.6224, 0.8198], ["O", 0.9946, 0.5814, 0.0589], ["O", 0.9774, 0.7318, 0.261], ["O", 0.2558, 0.8271, 0.8378]]}, "notes_on_the_results": {"why_null": "Values of dielectric_dependent_pbe0_with_vibrations that aren't known to be sound are left out."}, "run_times": ["r²SCAN and HSE06 on the channel's crystal in our DFT code (8 atoms): 8 s on 16 vCPUs (Intel Xeon).", "melt and quench of the insulator on the channel with PET-MAD, 10 runs (276 atoms): 1,043 to 2,283 s each on 16 vCPUs (AMD EPYC).", "r²SCAN relaxation of the stack in our DFT code, 10 runs (372 atoms): 255 to 457 s each on 16 vCPUs (AMD EPYC, Intel Xeon).", "melt, quench and vibrations of the glass with PET-MAD, on its energy's gradient, 6 runs (96 atoms): 3,819 to 3,945 s each on 4 vCPUs (AMD EPYC).", "r²SCAN relaxation of the glass in our DFT code, 6 runs (96 atoms): 129 to 460 s each on 16 vCPUs (AMD EPYC, Intel Xeon).", "levels of the glass in our DFT code, once with HSE06 and twice with dielectric-dependent PBE0, 6 runs (96 atoms): 182 to 456 s each on 16 vCPUs (AMD EPYC, Intel Xeon)."]}